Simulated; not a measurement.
{"formula": "Rb3Cd2ZnF9", "space_group": "P-3m1", "property": "Bader charges", "method": {"name": "r²SCAN, with Bader's analysis of the density", "program": "our DFT code", "known_error": "In our tests on over 100 crystals, our DFT code's and VASP's mean charges of an element differed by 0.01 e in the median, and by about 0.3 e at most, in perchlorates, where our DFT code's match a calculation with all the electrons."}, "notes": ["A Bader charge is not an oxidation state: in a salt it's usually smaller, and in an alloy it also counts how the atoms share the space.", "Our own script averages the atoms' charges, and gives any maximum of the density on a bond between two like atoms of a non-metal or metalloid to those atoms.", "The remaining notes are on the crystal's structure and ground state.", "The gap of a halide in r²SCAN is typically 25 to 35% too narrow, by our tests."], "values": {"mean_charges_e": {"Rb": 0.91, "Cd": 1.49, "Zn": 1.52, "F": -0.8}, "mean_basin_volumes_Å3": {"Rb": 24.1, "Cd": 13.6, "Zn": 8.5, "F": 14.6}}, "structure": {"cell": {"a": 6.085, "c": 7.467}, "sites": [["Rb", "1a", 0, 0, 0], ["Rb", "2d", "1/3", "2/3", 0.3326], ["Cd", "2d", "1/3", "2/3", 0.8213], ["Zn", "1b", 0, 0, 0.5], ["F", "3e", 0.5, 0, 0], ["F", "6i", 0.1584, 0.8416, 0.656]], "relaxed_in": "r²SCAN", "starting_structure": "a calculated one from the Alexandria database"}, "ground_state": {"method": "r²SCAN", "program": "our DFT code", "energy_above_hull_meV_per_atom": 1, "magnetic_order": "none"}, "run_times": {"this_property": ["Our DFT code, r²SCAN single point with Bader charges (15 atoms, 144 k-points): 21 s on 4 vCPUs (Intel Xeon)."]}}